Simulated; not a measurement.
{"formula": "CaMg30FeO32", "space_group": "P4/mmm", "property": "orbital make-up of the electronic states", "method": {"name": "r²SCAN+U (U = 2.5 eV on Fe), with Löwdin's projections of the states", "program": "our DFT code", "known_error": "In our tests on eleven compounds of Cr to Ni, VASP's U, which acts on other orbitals than our DFT code's, gave the d states 1 to 9 points more of the valence edge, in one made the lowest empty state another band's, and moved the d states' centre up by up to 0.4 eV and the anion's p down by up to 0.6 in the five where those were compared, while another choice of orbitals often changes a share by 10 to 60% of itself."}, "notes": ["Our DFT code projects the states on free atoms' orbitals, made orthogonal by Löwdin's method, and our own script averages over energy, so counts and shares are approximate.", "A shell's centre is the mean energy of the middle 80% of its filled states, over all its element's atoms, and its marks are the means around their 10% and 90% points. Its count includes its share of the bonds, so a formally empty shell has one too.", "What a shell has below the lowest energy that is counted, as in the 2s bands of N, O and F, is left out, so its count can be short.", "Energies are from the valence-band top, and states are counted down to −12 eV. A shell may have gaps between its marks, so its centre is a mean and needn't be a level. Weight in a distant band can pull a mark far out, and the centre too.", "The U lowers the filled states of the shell that it acts on and raises the empty ones, so these figures depend on its size.", "The shares of the highest filled and the lowest empty state are means over any states that are degenerate with them. Those within 0.3 eV can differ, since a flatter band nearby can outweigh that state.", "The rest of the states lies in shells that aren't named, such as most elements' outer s, or in no orbital, as between the atoms. At the lowest empty state it is so large that the named shells are a poor description. Most metals' empty p shells aren't projected on, so their neighbours' counts and shares take in part of that weight.", "The empty d shell of Ca is projected on for the shares, and not for the counts.", "The d shell of Ca is wide enough to take in part of the neighbours' states, so its weight in the filled states can be too high.", "The remaining notes are on the crystal's structure and ground state.", "In our tests on oxides, the gap in r²SCAN with a U missed measured ones by 0.5 eV on average, and was about as often too wide as too narrow.", "r²SCAN+U can choose the wrong magnetic order, or give one to a crystal that really has none."], "caution": "The crystal's structure or ground state is in some doubt; see the notes after the results.", "values": {"filled_shells": {"Fe 3d": {"electrons_per_atom": 6.2, "centre_eV": -3.24, "lower_mark_eV": -6.1, "upper_mark_eV": -0.2}, "O 2p": {"electrons_per_atom": 5.5, "centre_eV": -3.87, "lower_mark_eV": -5.8, "upper_mark_eV": -2.6}}, "shares_within_0.3_eV_of_the_valence_band_top_percent": {"Fe 3d": 88, "O 2p": 11, "the rest": 1}, "shares_within_0.3_eV_of_the_conduction_band_bottom_percent": {"Fe 3d": 87, "O 2p": 4, "Ca 3d": 2, "the rest": 7}, "shares_of_the_highest_filled_state_percent": {"Fe 3d": 87, "O 2p": 12, "the rest": 1}, "shares_of_the_lowest_empty_state_percent": {"Fe 3d": 2, "the rest": 98}, "other_spins_edge_below_the_valence_band_top_eV": 0.64, "other_spins_edge_above_the_conduction_band_bottom_eV": 0.0, "top_and_bottom_have_opposite_spins": true}, "structure": {"cell": {"a": 8.477, "c": 8.448}, "sites": [["Ca", "1a", 0, 0, 0], ["Mg", "1c", 0.5, 0.5, 0], ["Mg", "1d", 0.5, 0.5, 0.5], ["Mg", "2e", 0, 0.5, 0.5], ["Mg", "2f", 0, 0.5, 0], ["Mg", "4j", 0.2531, 0.2531, 0], ["Mg", "4k", 0.25, 0.25, 0.5], ["Mg", "8s", 0.2547, 0, 0.253], ["Mg", "8t", 0.2506, 0.5, 0.2506], ["Fe", "1b", 0, 0, 0.5], ["O", "2g", 0, 0, 0.262], ["O", "2h", 0.5, 0.5, 0.2502], ["O", "4i", 0, 0.5, 0.251], ["O", "4l", 0.2623, 0, 0], ["O", "4m", 0.2591, 0, 0.5], ["O", "4n", 0.2522, 0.5, 0], ["O", "4o", 0.2514, 0.5, 0.5], ["O", "8r", 0.2496, 0.2496, 0.2499]], "relaxed_in": "r²SCAN+U (U = 2.5 eV on Fe)", "starting_structure": "a calculated one from the Materials Project"}, "ground_state": {"method": "r²SCAN+U", "program": "our DFT code", "energy_above_hull_meV_per_atom": 19, "magnetic_order": "ferromagnetic", "kind_of_order_is_decided_in_this_method": false}, "notes_on_the_results": {"notes": ["The remaining notes are on the crystal's structure and ground state.", "The lowest calculated mixture of competing phases rests on the fitted energy of Fe, with which that metal's compounds are usually off by 0.1 eV for each of its atoms, and seldom by over 0.3. Alloys and other metal-rich compounds of Fe are left out in r²SCAN+U, and one of them might lower the mixture.", "The magnetic order is undecided, since the lowest states are too close to rank with confidence. The spins lie 8.4 Å or more apart and hardly couple, so they would be paramagnetic at all but the lowest temperatures.", "The electrons with a U may settle in several states, and this is the lowest that a search found in this cell."]}, "run_times": {"this_property": ["Our DFT code, r²SCAN+U single point with density of states, 2 runs (64 atoms, 3×3×3 k-mesh, 7×7×7 k-mesh for the density of states, spin-polarised): 2.1 to 2.5 min each on 16 vCPUs.", "Of these, the runs added for the analysis of the shells (methods run: r²SCAN+U) used 33 vCPU-minutes.", "Of these, the runs added for the analysis of the band edges (methods run: r²SCAN+U) used 41 vCPU-minutes.", "A calculation may also rest on runs that weren't added for it."]}}